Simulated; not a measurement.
{"formula": "Fe3C", "space_group": "Pnma", "property": "relaxed structure and ground state", "method": {"name": "r²SCANh", "program": "dft", "in_general": "The crystal is relaxed with density functional theory in a plane-wave PAW code, using r²SCANh, a hybrid of r²SCAN with a tenth of exact exchange, with spin. DFT starts from a learned potential's guess (PET-MAD or PET-OMat) where that lies near the starting structure, and from the starting structure too where the guess goes far. A few collinear magnetic orders are tried wherever a moment survives, and the relaxation keeps the starting symmetry unless such an order lowers it. All this is at 0 K, for perfectly ordered crystals, without zero-point energy, spin–orbit coupling, a Hubbard U or long-range dispersion forces. Here r²SCAN relaxes each crystal first and searches its magnetic orders. r²SCANh then relaxes it again on a coarser k-mesh, and its energy is corrected to the usual mesh by the change that r²SCAN shows between the two. That leaves an error of about 2 meV per atom in an insulator, and up to 20 in a metal. Where both functionals give a crystal no moments and a gap of over 0.15 eV, and r²SCAN shows that the coarser mesh displaces its structure, that is corrected in the same way.", "caveats": ["In a magnetic alloy or element, r²SCANh has several states of the d orbitals, and one of lower symmetry may lie below this one. In our tests in HSE06 one did in four of eight such metals, by 0.04 to 0.21 eV per atom. Opposed spins can themselves lower the symmetry and reach such a state, so the difference between the two orders may be off by as much."]}, "notes": ["In a magnetic alloy or element, r²SCANh has several states of the d orbitals, and one of lower symmetry may lie below this one. In our tests in HSE06 one did in four of eight such metals, by 0.04 to 0.21 eV per atom. Opposed spins can themselves lower the symmetry and reach such a state, so the difference between the two orders may be off by as much.", "r²SCANh began from r²SCAN's result, and ran on a coarser k-mesh. Its energy is corrected to the usual mesh by the change that r²SCAN shows between the two, which in a metal leaves it uncertain by 5 to 20 meV per atom."], "values": {"volume_Å3_per_atom": 10.0, "density_g_per_cm3": 7.45, "formation_energy_eV_per_atom": 0.226, "band_gap_eV": 0.0, "magnetic_order": "ferromagnetic", "net_spin_moment_μB_per_formula_unit": 8.1, "largest_atomic_spin_moment_μB": 2.78}, "structure": {"cell": {"a": 5.24, "b": 6.456, "c": 4.729}, "sites": [["Fe", "4c", 0.04, 0.25, 0.1721], ["Fe", "8d", 0.1782, 0.0613, 0.6556], ["C", "4c", 0.3655, 0.25, 0.9441]], "relaxed_in": "r²SCANh", "starting_structure": "a measured one from the Crystallography Open Database", "before_relaxation": {"space_group": "Pnma", "cell": {"a": 5.092, "b": 6.741, "c": 4.527}, "sites": [["Fe", "4c", 0.0388, 0.25, 0.1578], ["Fe", "8d", 0.1834, 0.0689, 0.6656], ["C", "4c", 0.3764, 0.25, 0.9426]]}}, "measured": ["Measured at an unlisted temperature: a = 5.092 Å, b = 6.741 Å and c = 4.527 Å (Fruchart et al., Journal of Solid State Chemistry, 1984; COD 1008725). The relaxed volume is 3.0% larger. In the measured cell, the relaxed fractional coordinates put every atom within 0.08 Å of its measured place."], "notes_on_the_results": {"notes": ["Relaxed Fe₃C: space group Pnma, 16 atoms in the primitive cell, 10.00 Å³ per atom, 7.45 g/cm³", "Neighbours: Fe1 has 2 C at 2.02 and 2.03 Å (149° apart) and 12 Fe at 2.45 to 2.82 Å. Fe2 has 3 C (1 at 2.08, 1 at 2.10 and 1 at 2.26 Å) and 11 Fe at 2.44 to 2.82 Å. C has 8 Fe at 2.02 to 2.26 Å.", "Formation energy: 0.226 eV per atom, from ferromagnetic bcc Fe (space group Im-3m) and graphite (space group P6_3/mmc).", "Magnetism: ferromagnetic, with a net moment of 8.10 μB per formula unit (μ₀M = 2.360 T). The moments within atomic spheres, whose radii are about 0.4 of each atom's shortest bond and so grow with it, are Fe1 2.75, Fe2 2.78, C −0.15 μB. r²SCAN searched the magnetic orders from 16 collinear starts, and its best with opposed spins was then relaxed in r²SCANh too. In r²SCANh that lies 120 meV per Fe above parallel spins, give or take 27 on these k-meshes. In r²SCAN itself, the best order with opposed spins lies 130 meV per Fe above parallel spins.", "r²SCAN had relaxed the crystal to 9.62 Å³ per atom.", "Band gap (r²SCANh): none, so it is a metal."]}, "run_times": {"this_calculation": ["r²SCAN single point, 10 runs (16 atoms): from 30 s (72 k-points, spin-polarised) to 3.7 min (200 k-points, spin-polarised, light settings) on 4 vCPUs, summing to 18 min.", "r²SCAN single point, 13 runs (spin-polarised): from 20 s (16 atoms, 200 k-points, light settings) to 97 s (16 atoms, 560 k-points) on 16 vCPUs, summing to 9.0 min.", "r²SCAN relaxation, 6 runs (16 atoms, spin-polarised): from 85 s (240 k-points, 2 steps) to 4.4 min (240 k-points, 10 steps) on 16 vCPUs (Intel Xeon), summing to 18 min.", "r²SCANh single point, 4 runs (16 atoms, 72 k-points, spin-polarised): 6.9 to 12 min each on 16 vCPUs, summing to 34 min.", "r²SCANh relaxation, 2 runs (16 atoms, 72 k-points, spin-polarised, 7 steps): 22 to 42 min each on 16 vCPUs (Intel Xeon).", "Together these used 34 vCPU-hours."]}}